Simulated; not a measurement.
{"formula": "AgZn6Al5", "space_group": "C2/m", "property": "electric field gradients and quadrupole couplings", "method": {"name": "r²SCAN", "program": "dft", "known_error": "In our tests on 74 crystals, 83 quadrupole couplings of various elements lay typically 10% from the measured ones, and within 25% four times in five, though small ones can be far off."}, "notes": ["The gradients are for atoms at rest. Vzz is the tensor's principal value of largest size. A coupling is the size of eQVzz/h, for the isotope's tabulated quadrupole moment Q (Stone, IAEA, INDC(NDS)-0833, 2021). A site's number counts its element's sites in the structure's order."], "caution": "Some of these results are doubtful; see the notes after them.", "structure": {"cell": {"a": 9.057, "b": 8.528, "c": 4.844, "beta": 99.46}, "sites": [["Ag", "2a", 0, 0, 0], ["Zn", "4i", 0.2549, 0, 0.759], ["Zn", "8j", 0.2475, 0.3319, 0.7425], ["Al", "2d", 0, 0.5, 0.5], ["Al", "4g", 0, 0.3319, 0], ["Al", "4h", 0, 0.1644, 0.5]], "relaxed_in": "r²SCAN", "starting_structure": "a calculated one from the Alexandria database"}, "values": {"sites": {"Ag": {"Vzz_1e21_V_per_m2": null}, "Zn1": {"Vzz_1e21_V_per_m2": -2.0, "asymmetry": 0.12, "isotope": "67Zn", "quadrupole_coupling_size_MHz": 5.9, "highest_NQR_line_MHz": 1.76}, "Zn2": {"Vzz_1e21_V_per_m2": -1.84, "asymmetry": 0.71, "isotope": "67Zn", "quadrupole_coupling_size_MHz": 5.42, "highest_NQR_line_MHz": 1.5}, "Al1": {"Vzz_1e21_V_per_m2": -0.33, "asymmetry": 0.67, "Vzz_axis": "at 37° to its shortest bond (to Zn)", "isotope": "27Al", "quadrupole_coupling_size_MHz": 1.17, "highest_NQR_line_MHz": 0.328}, "Al2": {"Vzz_1e21_V_per_m2": 0.37, "asymmetry": 1.0, "isotope": "27Al", "quadrupole_coupling_size_MHz": 1.32, "highest_NQR_line_MHz": 0.35}, "Al3": {"Vzz_1e21_V_per_m2": 0.42, "asymmetry": 0.17, "Vzz_axis": "at 59° to its shortest bond (to Zn)", "isotope": "27Al", "quadrupole_coupling_size_MHz": 1.49, "highest_NQR_line_MHz": 0.445}}}, "ground_state": {"method": "r²SCAN", "program": "dft", "energy_above_hull_meV_per_atom": 47, "magnetic_order": "none"}, "notes_on_the_results": {"notes": ["In 10²¹ V/m², Vzz comes out as +0.95 (asymmetry 0.84) at Ag. That isn't given as a value, since it changes much with the k-points.", "At Al1, a coarser mesh of k-points changes the gradient by 10%.", "At Al2, a coarser mesh of k-points changes the gradient by 8%.", "At Al3, a coarser mesh of k-points changes the gradient by 9%.", "By Löwdin's projections, Al1's p orbital along the axis of Vzz holds 0.81 electrons, and the two across it 0.90 each on average; Al2's p orbital along the axis of Vzz holds 0.83 electrons, and the two across it 0.94 each on average; Al3's p orbital along the axis of Vzz holds 1.04 electrons, and the two across it 0.87 each on average. These counts move charge from anions to cations, so they compare only between sites with like neighbours, and to about 0.03 electron. In our tests an imbalance of under 0.2 electron followed the gradient poorly.", "At Zn1 and Zn2, a coarser mesh of k-points may change the gradient by up to a quarter, or by 0.04 × 10²¹ V/m² where it is small.", "Where the asymmetry is near 1, Vzz's sign and axis say little."]}, "run_times": {"this_property": ["r²SCAN single point with electric field gradients, 2 runs (12 atoms): 11 s (512 k-points) and 20 s (1,100 k-points) on 16 vCPUs (AMD EPYC).", "r²SCAN single point (12 atoms, 500 k-points): 16 s on 16 vCPUs (AMD EPYC).", "Together these used 13 vCPU-minutes."]}}